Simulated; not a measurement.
{"formula": "B4C", "space_group": "Cm", "property": "the elastic constants, and the bulk, shear and Young's moduli, in HSE06+D3", "method": {"name": "small strains in HSE06, starting from the crystal as relaxed in HSE06+D3", "program": "dft", "run_in": "HSE06+D3", "as_run": ["The DFT code strained the relaxed crystal in HSE06+D3. Its stresses are corrected for a coarse k-mesh by runs of r²SCAN+rVV10."], "by_quantity": ["elastic constant C₁₁, elastic constant C₁₂, elastic constant C₁₃, elastic constant C₃₃, elastic constant C₄₄, elastic constant C₆₆: HSE06+D3; in the model cell's axes, which needn't be the real crystal's"], "in_general": "The crystal is relaxed in HSE06, with D3 dispersion if its ground state is in HSE06+D3 or has layers, chains or molecules, and strained slightly along each independent direction, in its magnetic order. Each cell's atoms are relaxed on a coarse k-mesh, and r²SCAN's change of stress on a fine one corrects for that, except in magnetic, correlated or nearly gapless insulators. The moduli are Hill's means at 0 K. The DFT code relaxes the crystal and each strained cell's atoms, and gives the stresses. Our own scripts combine them and fit the constants.", "caveats": ["Real boron carbide has mostly B₁₁C icosahedra and C–B–C chains, and is rhombohedral because the C takes different places in different icosahedra. In this ordered monoclinic model it always takes the same."]}, "notes": ["The DFT code strained the relaxed crystal in HSE06+D3. Its stresses are corrected for a coarse k-mesh by runs of r²SCAN+rVV10."], "structure": {"cell": {"a": 8.679, "b": 5.548, "c": 4.999, "beta": 118.75}, "sites": [["B", "2a", 0, 0, 0], ["B", "2a", 0.1848, 0, 0.6575], ["B", "2a", 0.383, 0, 0.6312], ["B", "2a", 0.6937, 0, 0.8078], ["B", "4b", 0.0245, 0.1624, 0.3245], ["B", "4b", 0.1325, 0.2567, 0.1183], ["B", "4b", 0.2506, 0.2544, 0.5142], ["B", "4b", 0.3562, 0.1609, 0.3034], ["C", "2a", 0.1965, 0, 0.995], ["C", "2a", 0.572, 0, 0.9236], ["C", "2a", 0.8183, 0, 0.7001]], "relaxed_in": "HSE06+D3", "starting_structure": "a calculated one from the Materials Project"}, "values": {"bulk_modulus_in_HSE06+D3_in_GPa": 257, "shear_modulus_in_HSE06+D3_in_GPa": 217, "Young's_modulus_in_HSE06+D3_in_GPa": 508}, "notes_on_the_results": {"notes": ["Elastic constants in GPa (atoms relaxed under strains of about 1%, x along a and y in the plane of a and b): C₁₁ = 537, C₁₂ = 107, C₁₃ = 96.9, C₂₂ = 586, C₂₃ = 95.4, C₃₃ = 601, C₄₄ = 218, C₅₅ = 209, C₆₆ = 205, C₁₅ = −34.9, C₂₅ = 58.5, C₃₅ = 36.6, C₄₆ = 38.6.", "A polycrystal, by Hill's mean: bulk modulus 257 GPa, shear modulus 217 GPa, Young's modulus 508 GPa, Poisson's ratio 0.17.", "Held at the hybrid's lattice and not its own, and with its atoms relaxed, r²SCAN+rVV10 gives a bulk modulus of 268 GPa and a shear modulus of 216 GPa."]}, "run_times": {"this_calculation": ["r²SCAN+rVV10 relaxation in a fixed cell for the elastic constants, 9 runs (15 atoms, 180 k-points): from 11 s (5 steps) to 61 s (6 steps) on 16 vCPUs, summing to 3.4 min.", "HSE06+D3 relaxation in a fixed cell for the elastic constants, 8 runs (15 atoms, 30 k-points): from 34 s (5 steps) to 55 s (4 steps) on 16 vCPUs, summing to 5.8 min.", "r²SCAN+rVV10 single point for the elastic constants, 12 runs (15 atoms): from 6 s (30 k-points) to 24 s (180 k-points) on 4 vCPUs (Intel Xeon), summing to 2.2 min.", "r²SCAN+rVV10 single point for the elastic constants, 4 runs (15 atoms, 180 k-points): 4 to 7 s each on 16 vCPUs, summing to 23 s.", "Together these used 2.7 vCPU-hours."]}}